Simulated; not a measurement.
{"formula": "Y3ScSe4", "space_group": "Cmmm", "property": "orbital make-up of the electronic states", "method": {"name": "r²SCAN, with Löwdin's projections of the states", "program": "our DFT code", "known_error": "In our tests on 61 crystals, our DFT code and VASP agreed within 0.05 eV on a centre and 1 point on a share nine times in ten, but another choice of orbitals often changes a share by 10 to 60% of itself, and typically moves a centre by 0.1 eV, or by 0.3 for an early metal's d and 0.7 for a metal's p."}, "notes": ["Our DFT code projects the states on free atoms' orbitals, made orthogonal by Löwdin's method, and our own script averages over energy, so counts and shares are approximate.", "A shell's centre is the mean energy of the middle 80% of its filled states, over all its element's atoms, and its marks are the means around their 10% and 90% points. Its count includes its share of the bonds, so a formally empty shell has one too.", "Energies are from the Fermi level, and states are counted down to −17 eV. A shell may have gaps between its marks, so its centre is a mean and needn't be a level. Weight in a distant band can pull a mark far out, and the centre too.", "Densities of states are of both spins, and are converged to about 5%, except beside narrow peaks and in dips. Those at the Fermi level are averaged over about 0.1 eV, so beside a steep edge they take in its tail.", "The rest of the states lies in shells that aren't named, such as most elements' outer s, or in no orbital, as between the atoms. Most metals' empty p shells aren't projected on, so their neighbours' counts and shares take in part of that weight.", "The d shells of Y and Sc are wide enough to take in part of the neighbours' states, so their weight in the filled states and at the Fermi level can be too high.", "These states are calculated without spin–orbit coupling, which would split Se 4p."], "structure": {"cell": {"a": 8.051, "b": 11.382, "c": 4.024}, "sites": [["Y", "2a", 0, 0, 0], ["Y", "4f", 0.25, 0.25, 0.5], ["Sc", "2b", 0.5, 0, 0], ["Se", "4h", 0.26, 0, 0.5], ["Se", "4i", 0, 0.2551, 0]], "relaxed_in": "r²SCAN", "starting_structure": "a calculated one from the Alexandria database"}, "values": {"filled_shells": {"Y 4d": {"electrons_per_atom": 2.2, "centre_eV": null, "lower_mark_eV": null, "upper_mark_eV": -0.3}, "Sc 3d": {"electrons_per_atom": 2.0, "centre_eV": -2.93, "lower_mark_eV": null, "upper_mark_eV": -0.2}, "Se 4p": {"electrons_per_atom": 4.6, "centre_eV": -5.32, "lower_mark_eV": -6.6, "upper_mark_eV": -4.3}}, "states_at_the_fermi_level_per_eV_per_atom": 0.52, "mean_states_per_eV_per_atom_in_ranges_from_the_fermi_level": {"−1.5 to 0 eV": 0.3, "−0.3 to 0 eV": 0.49, "0 to 0.3 eV": 0.61, "0 to 1.5 eV": 0.93}, "shares_at_the_fermi_level_percent": {"Y 4d": 54, "Sc 3d": 31, "Se 4p": 7, "the rest": 8}, "states_at_the_fermi_level_per_eV_per_atom_of_its_element": {"Y 4d": 0.75, "Sc 3d": 1.28, "Se 4p": 0.075}}, "ground_state": {"method": "r²SCAN", "program": "our DFT code", "energy_above_hull_meV_per_atom": 20, "magnetic_order": "none"}, "notes_on_the_results": {"notes": ["Part of Y 4d lies far down, among the s bands, which pull its lower mark down to −11.2 eV, and can pull its centre too, which comes out at −3.94 eV, so neither is given as a value.", "Part of Sc 3d lies far down, among the s bands, which pull its lower mark down to −8.2 eV, so that isn't given as a value.", "Within 1.5 eV of the Fermi level the density of states, per eV and atom and averaged over about 0.1 eV, is highest (1.47) at the upper end of that range. Within 1.5 eV of the Fermi level it is lowest (0.13) at the lower end of that range."]}, "run_times": {"this_property": ["Our DFT code, r²SCAN single point with density of states (8 atoms, 324 k-points, 1,600-point k-mesh for the density of states): 22 s on 16 vCPUs (AMD EPYC)."]}}